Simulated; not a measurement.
{"formula": "SrPdF4", "space_group": "Fddd", "property": "electric field gradients and quadrupole couplings", "method": {"name": "r²SCAN", "program": "dft", "known_error": "In our tests on 74 crystals, 83 quadrupole couplings of various elements lay typically 10% from the measured ones, and within 25% four times in five, though small ones can be far off."}, "notes": ["The gradients are for atoms at rest. Vzz is the tensor's principal value of largest size. A coupling is the size of eQVzz/h, for the isotope's tabulated quadrupole moment Q (Stone, IAEA, INDC(NDS)-0833, 2021).", "The remaining notes are on the crystal's structure and ground state.", "In our tests on compounds of Rh, Ir, Pd, Pt or Au with oxygen or a halogen, the gap in r²SCAN was typically 30 to 50% narrower than HSE06's, which may itself be too wide."], "caution": "The crystal's structure or ground state is in some doubt; see the notes after the results.", "values": {"sites": {"Sr": {"Vzz_1e21_V_per_m2": -3.09, "asymmetry": 0.31, "Vzz_axis": "along a", "isotope": "87Sr", "quadrupole_coupling_size_MHz": 22.8, "highest_NQR_line_MHz": 3.76}, "Pd": {"Vzz_1e21_V_per_m2": null}, "F": {"Vzz_1e21_V_per_m2": 12.7, "asymmetry": 0.11}}}, "structure": {"origin_choice": 2, "cell": {"a": 7.092, "b": 8.965, "c": 11.418}, "sites": [["Sr", "8a", 0.125, 0.125, 0.125], ["Pd", "8b", 0.125, 0.125, 0.625], ["F", "32h", 0.0819, 0.3503, 0.9937]], "relaxed_in": "r²SCAN", "starting_structure": "a calculated one from the Alexandria database"}, "ground_state": {"method": "r²SCAN", "program": "dft", "energy_above_hull_meV_per_atom": 74, "magnetic_order": "none"}, "notes_on_the_results": {"notes": ["In 10²¹ V/m², Vzz comes out as −39.3 (asymmetry 0.08) at Pd. That isn't given as a value, since it's what is left of large parts that cancel, on which our codes have disagreed.", "The remaining notes are on the crystal's structure and ground state.", "The crystal lies 74 meV per atom above another structure of this formula, one from the Materials Project in space group I4/mcm."]}, "run_times": {"this_property": ["r²SCAN single point with electric field gradients (12 atoms, 245 k-points): 13 s on 4 vCPUs (AMD EPYC)."]}}